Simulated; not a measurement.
{"formula": "SrInBi", "space_group": "Pnma", "property": "electric field gradients and quadrupole couplings", "method": {"name": "r²SCAN+rVV10", "program": "dft", "known_error": "In our tests on 74 crystals, 83 quadrupole couplings of various elements lay typically 10% from the measured ones, and within 25% four times in five, though small ones can be far off."}, "notes": ["The gradients are for atoms at rest. Vzz is the tensor's principal value of largest size. A coupling is the size of eQVzz/h, for the isotope's tabulated quadrupole moment Q (Stone, IAEA, INDC(NDS)-0833, 2021, and for Bi arXiv:2503.19488). The gradients are calculated with harder PAW data than usual, which can change the gradients at elements other than Bi by about a tenth.", "Spin–orbit coupling is left out, which can move the gradients at and beside In and Bi. In our tests it moved some heavy elements' by next to nothing, and Bi's in Bi₂Se₃ by over half."], "caution": "Some of these results are doubtful; see the notes after them.", "structure": {"cell": {"a": 8.256, "b": 5.033, "c": 10.002}, "sites": [["Sr", "4c", 0.1431, 0.25, 0.1739], ["In", "4c", 0.4911, 0.25, 0.9328], ["Bi", "4c", 0.1426, 0.25, 0.835]], "relaxed_in": "r²SCAN+rVV10", "starting_structure": "a calculated one from the Alexandria database"}, "values": {"sites": {"Sr": {"Vzz_1e21_V_per_m2": 3.98, "asymmetry": 0.28, "isotope": "87Sr", "quadrupole_coupling_size_MHz": 29.3, "highest_NQR_line_MHz": 4.86}, "In": {"Vzz_1e21_V_per_m2": 10.8, "asymmetry": 0.75, "isotope": "115In", "quadrupole_coupling_size_MHz": 202, "highest_NQR_line_MHz": 32.1}, "Bi": {"Vzz_1e21_V_per_m2": 58.2, "asymmetry": 0.58, "Vzz_axis": "at 16° to its shortest bond (to In)", "isotope": "209Bi", "quadrupole_coupling_size_MHz": 594, "highest_NQR_line_MHz": 96.3}}}, "ground_state": {"method": "r²SCAN+rVV10", "program": "dft", "energy_above_hull_meV_per_atom": 15, "magnetic_order": "none"}, "notes_on_the_results": {"notes": ["By Löwdin's projections, Bi's p orbital along the axis of Vzz holds 1.02 electrons, and the two across it 1.35 each on average. These counts move charge from anions to cations, so they compare only between sites with like neighbours, and to about 0.03 electron. In our tests such counts followed large changes of a gradient, but not always those of about 10%.", "At Sr and In, a coarser mesh of k-points may change the gradient by up to a quarter, or by 0.04 × 10²¹ V/m² where it is small.", "The remaining notes are on the crystal's structure and ground state.", "The ground state's bands, in r²SCAN+rVV10, touch or overlap only slightly, and that functional can close a real gap."]}, "run_times": {"this_property": ["r²SCAN+rVV10 single point with electric field gradients, 2 runs (12 atoms, 800 eV cutoff): 45 s (224 k-points) and 70 s (480 k-points) on 16 vCPUs (AMD EPYC).", "r²SCAN+rVV10 single point (12 atoms, 224 k-points): 25 s on 16 vCPUs (AMD EPYC).", "Together these used 37 vCPU-minutes."]}}